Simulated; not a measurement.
{"material": "amorphous SiO₂/largely crystalline HfO₂ with an oxide layer of 75% Ta and 25% Be", "family": "dipole layers between amorphous silica and largely crystalline hafnia", "design": {"dopant": "Ta", "codopant": "Be", "share": 25}, "added_cations_1e14_per_cm2": {"Be": 1.81, "Ta": 5.44}, "method": "Learned potentials made this structure. NEP89 quenched the two films, and PET-MAD relaxed them, and then, with every mass set to 25 u, melted the middle of the stack at 5000 K, held it at 3200 K for 4.5 ps, cooled it to 1400 K in 9 ps and then to 100 K, and relaxed it. r²SCAN at 500 eV (PAW, Γ point, dipole correction) then relaxed it for up to 12 steps, towards 0.12 eV/Å. Atoms tagged 0 stayed where the potentials put them, and those tagged 2 moved as one body. The undoped stacks' and crystalline oxides' values were calculated beforehand in the DFT code, with the same PAW files. A threshold shift is the vacuum step of a blank, which is the same stack with a layer of HfO₂, less this stack's.", "check_against_measurements": "This method missed its check: for six elements, differences between mean shifts were 0.32 V off, where 0.25 was allowed and predicting no change gives 0.44. That supports a large change's direction, and not its size. The other quantities are unchecked. No measured shift was compared for Be.", "limits": "There is no silicon channel, gate metal or fixed charge, and the layer was put at the interface by hand. The potentials have no explicit long-range electrostatics. PET-MAD's energies favour large dipoles more than r²SCAN's do, so it probably exaggerates differences between layers. The slab's free faces can set its gap. The melt's height is fixed by an assumed volume for each oxide, which the added thickness mostly repeats.", "note": "This is one small glass. Its step scatters from glass to glass by 0.6 to 1.2 V, depending on the layer, so only the mean of many is a prediction. A state's shares are as the DFT code divides it among the atoms, and another division would give other shares.", "zero_of_the_shifts": "The blank only adds HfO₂ to HfO₂, which should shift nothing, yet its vacuum step lies 0.26 ± 0.05 V from that of the stack with no layer, for an unknown cause. So the zero of these shifts is unsure by about that much, and those from the blank were mostly more negative than the measured ones. This layer's mean shift is negative from the blank and positive from the stack with no layer, so the calculation doesn't show which way it moves a threshold.", "threshold_shift_of_all_cells_V": {"mean": -0.051, "standard_error": 0.069, "cells": 128, "mean_from_the_stack_with_no_layer": 0.214}, "r2SCAN": {"vacuum_step_hafnia_less_silica_eV": -0.684, "slab_gap_eV": 3.505, "highest_filled_state_shares": {"O": 0.94, "Si": 0.0, "Hf": 0.05, "Ta": 0.0, "Be": 0.0}, "lowest_empty_state_shares": {"O": 0.36, "Si": 0.01, "Hf": 0.06, "Ta": 0.57, "Be": 0.0}, "threshold_shift_V": -0.934, "largest_force_left_eV_per_angstrom": 0.111, "dopants": {"Be": {"effective_coordination_number": 3.24, "oxygen_bond_angstrom": 1.578, "share_of_its_oxygens_on_Si": 0.43, "share_of_its_oxygens_on_Hf": 0.57}, "Ta": {"effective_coordination_number": 4.92, "oxygen_bond_angstrom": 1.935, "share_of_its_oxygens_on_Si": 0.3, "share_of_its_oxygens_on_Hf": 0.67}}, "Si_O_Si_bridges": 42, "oxygens_on_one_Si": 12, "O_O_bonds": 0}, "structure_from_the_learned_potentials": {"cell_angstrom": [10.5, 10.5, 30.0], "elements": "O O O O O O Si Si O Si Si O Si Si O O O Si O O O O O Si O Si O O O O O O Si O O Si Si Si O Si O O O O Si O O O Si O O Si Si Si O Si O O O Si O Si O O O Si O O O Si O O O Hf O Hf O O Hf O O O O O Hf Hf O O O O O O Hf O Hf O O O O Hf O O O O O O Hf Hf Hf Hf O O Hf O O O Hf Hf O O O Hf O O O Hf Hf Hf O Hf O O O Hf Hf O O Hf O O O O O Hf O O Ta O O O O O O Ta Ta Ta Be Be O O O O O O O Ta O O Ta", "tags": "0100101101011100000011111000011001011101100101010000111000100011111111112112211222121222121121121111222111121211222221222121222221211211121121111111111111111111111111111", "positions_angstrom": [[6.141, 8.973, 7.751], [1.012, 4.361, 13.261], [9.391, 1.949, 9.511], [10.166, 5.298, 6.705], [0.941, 7.765, 10.287], [6.963, 2.756, 8.863], [8.358, 3.178, 9.572], [2.131, 9.638, 16.241], [1.742, 6.793, 5.933], [4.38, 8.777, 10.961], [8.683, 5.002, 7.311], [8.826, 0.176, 11.562], [0.463, 4.317, 14.77], [5.6, 3.776, 12.681], [5.403, 3.307, 6.905], [3.148, 7.397, 8.109], [1.824, 9.548, 8.434], [3.17, 6.574, 6.705], [3.683, 3.306, 8.883], [4.172, 9.455, 9.5], [5.433, 9.773, 11.732], [0.35, 5.711, 15.646], [7.25, 5.946, 10.753], [2.606, 3.399, 10.187], [4.974, 7.267, 10.719], [0.199, 6.823, 6.455], [8.494, 9.266, 7.027], [4.538, 7.1, 5.976], [6.724, 8.22, 5.455], [1.868, 1.905, 10.31], [1.652, 3.538, 15.594], [7.877, 6.436, 7.089], [0.592, 8.653, 9.021], [1.466, 4.596, 10.551], [10.077, 9.801, 9.504], [9.033, 0.403, 9.978], [1.392, 8.097, 11.801], [5.096, 0.602, 12.657], [7.638, 0.006, 9.265], [8.054, 4.922, 11.759], [5.424, 0.123, 14.168], [3.407, 5.007, 6.956], [8.854, 4.558, 8.884], [1.413, 6.617, 12.421], [5.357, 8.448, 6.394], [9.6, 5.43, 11.874], [4.016, 9.436, 6.736], [3.504, 0.692, 12.32], [8.147, 7.855, 6.245], [7.968, 3.675, 6.625], [6.979, 1.038, 6.918], [7.304, 10.127, 7.738], [2.404, 1.791, 11.877], [5.658, 5.834, 10.365], [9.588, 0.416, 13.989], [4.506, 4.257, 7.872], [0.11, 7.644, 7.857], [5.345, 5.358, 8.785], [7.063, 4.532, 13.032], [3.329, 9.028, 8.184], [9.567, 7.525, 5.477], [6.842, 2.643, 7.253], [8.127, 3.439, 11.12], [7.155, 4.878, 16.438], [2.924, 8.655, 11.747], [9.298, 9.8, 12.833], [3.261, 3.193, 11.694], [4.698, 4.056, 14.044], [5.14, 4.657, 11.366], [0.739, 5.229, 11.922], [0.212, 9.003, 12.512], [1.35, 1.704, 13.049], [10.41, 3.603, 24.543], [3.557, 9.233, 19.199], [9.39, 1.816, 16.579], [10.408, 10.294, 23.017], [5.159, 9.175, 22.73], [5.233, 10.445, 18.929], [5.105, 6.507, 20.36], [5.158, 6.453, 22.531], [5.159, 3.924, 22.721], [6.907, 3.604, 24.54], [8.733, 8.681, 19.264], [8.658, 9.179, 22.725], [5.148, 1.384, 20.436], [6.908, 5.042, 23.011], [10.411, 6.41, 24.483], [10.406, 1.16, 24.494], [8.046, 0.511, 18.639], [1.658, 9.174, 22.726], [0.09, 5.162, 20.901], [3.434, 5.304, 20.888], [1.658, 7.701, 24.114], [6.465, 2.737, 19.939], [1.776, 6.498, 16.952], [8.66, 3.929, 22.728], [6.895, 5.326, 20.907], [3.597, 5.453, 16.435], [0.931, 2.555, 19.182], [6.899, 9.237, 18.534], [5.166, 1.203, 22.533], [8.659, 6.456, 22.528], [3.406, 8.85, 24.545], [8.988, 2.918, 20.132], [3.477, 10.213, 16.908], [0.717, 9.897, 17.115], [10.292, 4.12, 19.197], [1.659, 2.455, 24.119], [8.515, 7.006, 20.484], [5.158, 7.703, 24.117], [3.51, 2.44, 20.247], [5.61, 5.203, 18.81], [10.411, 5.04, 23.011], [3.409, 6.407, 24.486], [1.663, 6.451, 22.528], [10.407, 8.851, 24.541], [3.408, 10.288, 23.016], [0.204, 8.999, 19.018], [6.908, 6.41, 24.486], [6.909, 8.852, 24.543], [8.66, 1.208, 22.534], [5.132, 0.811, 16.0], [1.66, 3.922, 22.724], [6.934, 0.168, 20.958], [3.41, 3.601, 24.542], [3.41, 5.04, 23.012], [8.658, 7.706, 24.113], [5.16, 2.456, 24.116], [3.411, 1.159, 24.486], [1.874, 1.405, 20.418], [1.655, 1.202, 22.536], [6.656, 7.884, 20.241], [4.863, 7.704, 18.312], [6.909, 10.294, 23.018], [5.521, 6.242, 17.034], [10.176, 0.197, 20.648], [8.736, 5.826, 18.934], [8.659, 2.456, 24.12], [3.548, 10.449, 20.932], [1.806, 10.279, 19.258], [6.913, 1.161, 24.494], [1.414, 5.36, 18.628], [6.341, 9.715, 16.529], [1.809, 6.447, 20.378], [6.826, 2.072, 15.692], [3.46, 1.729, 14.864], [8.502, 1.159, 20.318], [9.429, 3.706, 14.637], [2.002, 7.84, 18.593], [8.794, 9.472, 16.136], [4.57, 2.746, 16.832], [0.117, 7.708, 20.545], [3.5, 7.806, 20.6], [10.008, 0.27, 15.798], [3.606, 3.563, 15.526], [8.96, 6.213, 16.946], [6.474, 4.254, 19.787], [2.164, 1.15, 14.196], [7.349, 7.441, 17.312], [8.519, 6.914, 15.209], [1.489, 0.047, 15.029], [5.774, 7.319, 15.239], [10.312, 7.4, 17.468], [9.447, 4.264, 17.255], [2.259, 8.098, 15.861], [8.179, 3.284, 16.002], [5.718, 2.133, 12.452], [8.053, 8.939, 13.499], [7.305, 8.378, 15.222]]}, "structure_after_r2SCAN": {"cell_angstrom": [10.5, 10.5, 30.0], "elements": "O O O O O O Si Si O Si Si O Si Si O O O Si O O O O O Si O Si O O O O O O Si O O Si Si Si O Si O O O O Si O O O Si O O Si Si Si O Si O O O Si O Si O O O Si O O O Si O O O Hf O Hf O O Hf O O O O O Hf Hf O O O O O O Hf O Hf O O O O Hf O O O O O O Hf Hf Hf Hf O O Hf O O O Hf Hf O O O Hf O O O Hf Hf Hf O Hf O O O Hf Hf O O Hf O O O O O Hf O O Ta O O O O O O Ta Ta Ta Be Be O O O O O O O Ta O O Ta", "tags": "0100101101011100000011111000011001011101100101010000111000100011111111112112211222121222121121121111222111121211222221222121222221211211121121111111111111111111111111111", "positions_angstrom": [[6.141, 8.973, 7.751], [1.3, 4.305, 13.158], [9.391, 1.949, 9.511], [10.166, 5.298, 6.705], [1.073, 7.748, 10.23], [6.963, 2.756, 8.863], [8.364, 3.174, 9.561], [2.737, 9.352, 16.084], [1.742, 6.793, 5.933], [4.502, 8.772, 10.929], [8.683, 5.002, 7.311], [8.913, 0.184, 11.578], [0.917, 4.128, 14.702], [5.865, 3.743, 12.646], [5.403, 3.307, 6.905], [3.148, 7.397, 8.109], [1.824, 9.548, 8.434], [3.17, 6.574, 6.705], [3.683, 3.306, 8.883], [4.172, 9.455, 9.5], [5.564, 9.798, 11.636], [0.844, 5.518, 15.592], [7.382, 5.968, 10.716], [2.687, 3.336, 10.213], [5.1, 7.27, 10.682], [0.199, 6.823, 6.455], [8.494, 9.266, 7.027], [4.538, 7.1, 5.976], [6.724, 8.22, 5.455], [1.973, 1.836, 10.463], [2.141, 3.414, 15.52], [7.877, 6.436, 7.089], [0.592, 8.653, 9.021], [1.586, 4.55, 10.504], [10.077, 9.801, 9.504], [9.039, 0.403, 9.984], [1.56, 8.068, 11.737], [5.385, 0.587, 12.646], [7.638, 0.006, 9.265], [8.208, 4.952, 11.727], [5.874, 0.083, 14.094], [3.407, 5.007, 6.956], [8.854, 4.558, 8.884], [1.579, 6.592, 12.353], [5.357, 8.448, 6.394], [9.768, 5.396, 11.831], [4.016, 9.436, 6.736], [3.728, 0.71, 12.538], [8.147, 7.855, 6.245], [7.968, 3.675, 6.625], [6.979, 1.038, 6.918], [7.304, 10.127, 7.738], [2.605, 1.813, 12.001], [5.778, 5.829, 10.351], [9.98, 0.332, 13.936], [4.506, 4.257, 7.872], [0.11, 7.644, 7.857], [5.345, 5.358, 8.785], [7.275, 4.567, 13.027], [3.329, 9.028, 8.184], [9.567, 7.525, 5.477], [6.842, 2.643, 7.253], [8.184, 3.458, 11.104], [7.804, 4.659, 16.43], [3.077, 8.651, 11.747], [9.525, 9.788, 12.787], [3.454, 3.18, 11.669], [4.998, 3.894, 14.029], [5.332, 4.644, 11.372], [0.902, 5.2, 11.885], [0.407, 9.002, 12.391], [1.711, 1.716, 13.292], [11.132, 3.397, 24.444], [4.233, 9.014, 19.077], [10.081, 1.572, 16.526], [11.13, 10.088, 22.919], [5.88, 8.969, 22.632], [5.902, 10.266, 18.781], [5.795, 6.312, 20.281], [5.879, 6.247, 22.432], [5.881, 3.718, 22.622], [7.628, 3.398, 24.442], [9.418, 8.48, 19.172], [9.38, 8.973, 22.626], [5.848, 1.177, 20.33], [7.63, 4.836, 22.912], [11.132, 6.204, 24.384], [11.128, 0.954, 24.396], [8.742, 0.306, 18.54], [2.379, 8.968, 22.627], [0.798, 4.934, 20.814], [4.138, 5.098, 20.789], [2.379, 7.495, 24.016], [7.146, 2.538, 19.831], [2.374, 6.261, 16.865], [9.381, 3.722, 22.63], [7.607, 5.119, 20.816], [4.208, 5.226, 16.459], [1.618, 2.324, 19.094], [7.584, 9.027, 18.466], [5.888, 0.996, 22.435], [9.38, 6.25, 22.43], [4.127, 8.644, 24.446], [9.659, 2.704, 20.039], [4.08, 9.902, 16.795], [1.365, 9.65, 16.985], [10.982, 3.888, 19.122], [2.38, 2.248, 24.021], [9.213, 6.808, 20.395], [5.879, 7.497, 24.019], [4.206, 2.214, 20.129], [6.285, 4.981, 18.757], [11.132, 4.834, 22.913], [4.13, 6.201, 24.388], [2.384, 6.245, 22.43], [11.128, 8.645, 24.443], [4.13, 10.082, 22.918], [0.884, 8.781, 18.906], [7.629, 6.204, 24.387], [7.63, 8.646, 24.445], [9.381, 1.002, 22.435], [5.687, 0.614, 16.005], [2.382, 3.715, 22.626], [7.637, -0.054, 20.843], [4.131, 3.395, 24.443], [4.131, 4.834, 22.913], [9.379, 7.5, 24.014], [5.882, 2.25, 24.017], [4.132, 0.953, 24.387], [2.587, 1.177, 20.316], [2.376, 0.995, 22.438], [7.351, 7.687, 20.159], [5.549, 7.487, 18.252], [7.63, 10.088, 22.92], [6.15, 5.998, 16.988], [10.885, -0.029, 20.56], [9.424, 5.633, 18.852], [9.38, 2.25, 24.021], [4.255, 10.232, 20.822], [2.489, 10.056, 19.143], [7.634, 0.955, 24.395], [2.076, 5.13, 18.542], [6.945, 9.496, 16.442], [2.502, 6.226, 20.28], [7.418, 1.82, 15.74], [3.926, 1.513, 14.98], [9.218, 0.93, 20.222], [9.894, 3.494, 14.604], [2.681, 7.602, 18.472], [9.429, 9.25, 16.039], [5.153, 2.522, 16.839], [0.816, 7.49, 20.43], [4.172, 7.598, 20.498], [10.628, 0.042, 15.668], [4.082, 3.339, 15.59], [9.598, 5.987, 16.857], [7.163, 4.053, 19.714], [2.783, 0.894, 14.081], [7.987, 7.24, 17.251], [9.103, 6.721, 15.131], [2.092, -0.298, 14.827], [6.347, 7.058, 15.206], [10.951, 7.183, 17.394], [10.09, 4.017, 17.216], [2.875, 7.806, 15.723], [8.786, 3.007, 16.048], [5.97, 2.108, 12.342], [8.377, 8.84, 13.461], [7.848, 8.149, 15.205]]}, "run_times": ["melt and quench of 2 cells with the learned potential PET-MAD, 64 runs (169 atoms): 2,091 to 5,476 s each on 4 vCPUs (AMD EPYC, Intel Xeon).", "r²SCAN relaxation, 128 runs (169 atoms): 141 to 1,250 s each on 16 vCPUs (AMD EPYC, Intel Xeon).", "HSE06 single point, 4 runs (169 atoms): 439 to 1,078 s each on 16 vCPUs (AMD EPYC, Intel Xeon)."]}